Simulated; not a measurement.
{"formula": "LiBa4AuO6", "space_group": "Cmcm", "property": "relaxed structure and formation energy", "method": {"name": "r²SCAN", "program": "dft", "known_error": "On oxides and halides in our tests, it missed measured formation enthalpies by 0.07 eV per atom and volumes by 1% on average. Its competing phases and elements may have used any of our builds. Put on one zero, their energies agreed within 0.13 meV per atom in nine of ten, but about one magnetic run in fifty ended in another state."}, "notes": ["A learned potential took the relaxation's first steps, and DFT finished it. No distortion of lower symmetry was looked for, except any that an order of spins or orbitals brings, so the crystal may be unstable against one.", "The values with spin–orbit coupling rest on a further run, with no atom moved. All the others leave it out.", "The hull is built from a list of measured and predicted phases of these elements, in the same method. Most of those were relaxed by a learned potential and then loosely by DFT, which in a few left the potential's cell as it was.", "In our tests the cohesive energies of 22 transition metals missed by 0.4 eV per atom on average, and a compound carries its elements' errors in proportion.", "A label such as Ba1 counts that element's sites, in the structure's order.", "The formation energy is relative to bcc Li, bcc Ba, fcc Au and O₂ molecules.", "Our list of phases has no other structure of this formula, so none was compared.", "In our tests on compounds of Rh, Ir, Pd, Pt or Au with oxygen or a halogen, the gap in r²SCAN was typically 30 to 50% narrower than HSE06's, which may itself be too wide."], "structure": {"cell": {"a": 13.243, "b": 5.752, "c": 11.248}, "sites": [["Li", "4c", 0, 0.4741, 0.25], ["Ba", "8e", 0.3538, 0, 0], ["Ba", "8g", 0.1497, 0.0386, 0.25], ["Au", "4a", 0, 0, 0], ["O", "8e", 0.1531, 0, 0], ["O", "8f", 0, 0.2682, 0.1121], ["O", "8g", 0.1535, 0.5845, 0.25]], "relaxed_in": "r²SCAN", "before_relaxation": {"source": "a guess, made by putting other elements into another crystal's structure, and relaxing or resizing it with learned potentials", "space_group": "Cmcm", "cell": {"a": 13.201, "b": 5.748, "c": 11.249}, "sites": [["Li", "4c", 0, 0.4718, 0.25], ["Ba", "8e", 0.354, 0, 0], ["Ba", "8g", 0.1489, 0.0323, 0.25], ["Au", "4a", 0, 0, 0], ["O", "8e", 0.1538, 0, 0], ["O", "8f", 0, 0.2663, 0.1126], ["O", "8g", 0.1534, 0.5818, 0.25]]}}, "values": {"formation_energy_eV_per_atom": -2.287, "energy_above_hull_meV_per_atom": 0, "cohesive_energy_eV_per_atom": 4.8, "band_gap_eV": 2.36, "gap_is_direct": false, "least_direct_gap_eV": 2.4, "density_g_per_cm3": 6.58, "volume_Å3_per_atom": 17.85, "magnetic_order": "none", "formation_energy_with_spin_orbit_eV_per_atom": -2.297, "band_gap_with_spin_orbit_eV": 2.4, "least_direct_gap_with_spin_orbit_eV": 2.44, "dimensions_of_bonding": 3, "is_polar": false, "nearest_neighbours_Å": {"Li–O": 1.95, "Au–O": 1.99, "Ba–O": 2.61}, "neighbours": {"Li": "4 O (2 at 1.95 and 2 at 2.13 Å) [LiO₄, with angles of 100, 105 and 145°]", "Ba1": "7 O at 2.66 to 2.88 Å", "Ba2": "7 O at 2.61 to 3.14 Å", "Au": "4 O (2 at 1.99 and 2 at 2.03 Å) [AuO₄ square]", "O1": "1 Au at 2.03 Å and 5 Ba (1 at 2.66, 2 at 2.82 and 2 at 2.88 Å)", "O2": "1 Li at 1.95 Å, 1 Au at 1.99 Å and 4 Ba (2 at 2.67 and 2 at 2.84 Å)", "O3": "1 Li at 2.13 Å and 5 Ba at 2.61 to 3.14 Å"}, "shortest_distances_of_other_pairs_Å": {"Li–Ba": 3.19, "Ba–Au": 3.45, "Ba–Ba": 3.87, "Li–Au": 3.92}, "lowest_mixture_of_other_formulas": [{"formula": "Ba9Au2O12", "space_group": "Pnma", "share_of_atoms": 0.852, "formation_energy_eV_per_atom": -2.369, "structure_is_from": "the Materials Project"}, {"formula": "Li5AuO4", "space_group": "C2/m", "share_of_atoms": 0.093, "formation_energy_eV_per_atom": -1.664, "structure_is_from": "the Materials Project"}, {"formula": "Li2O", "space_group": "Fm-3m", "share_of_atoms": 0.056, "formation_energy_eV_per_atom": -1.982, "structure_is_from": "the Materials Project"}], "energy_above_that_mixture_meV_per_atom": -5}, "notes_on_the_results": {"notes": ["Through its 4 O, Li shares faces with 2 Ba, edges with 4 Ba, and corners with 4 Ba and 2 Au. Through its 7 O, Ba1 shares faces with 2 Ba, edges with 2 Li, 7 Ba and 2 Au, and corners with 6 Ba and 1 Au. Through its 7 O, Ba2 shares faces with 1 Li and 2 Ba, edges with 7 Ba and 2 Au, and corners with 2 Li and 6 Ba. Through its 4 O, Au shares edges with 8 Ba, and corners with 2 Li and 2 Ba.", "The relaxed crystal is itself among the listed phases, one built by analogy with a form of Ba₄AgAuO₆.", "No moments survive from a start with parallel spins.", "The band gap is indirect, from Γ to the zone-boundary point k = (1, 0, 0). The least direct gap lies at the zone-boundary point k = (1, 0, 0). Here k is in the reciprocal axes of the conventional cell."]}, "run_times": {"relaxation_and_ground_state": ["The learned potential PET-MAD, first guess at the structure, which DFT may not use (24 atoms): 16 s on 4 vCPUs (AMD EPYC).", "r²SCAN single point, 2 runs (24 atoms): 17 s (16 k-points) and 19 s (24 k-points, spin-polarised) on 4 vCPUs (AMD EPYC).", "r²SCAN single point (24 atoms, 120 k-points): 18 s on 16 vCPUs (Intel Xeon).", "r²SCAN relaxation (24 atoms, 24 k-points, 5 steps): 12 s on 16 vCPUs (Intel Xeon).", "r²SCAN single point with band energies (24 atoms, 24 k-points, bands at 49 k-points): 14 s on 16 vCPUs (Intel Xeon).", "r²SCAN single point with band energies (24 atoms, 24 k-points, bands at 8 k-points): 12 s on 4 vCPUs (AMD EPYC).", "r²SCAN+SOC single point with band energies (24 atoms, 16 k-points, bands at 10 k-points): 12 s on 16 vCPUs (AMD EPYC).", "Together these used 19 vCPU-minutes."]}}